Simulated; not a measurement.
{"formula": "ScIr2Ga2", "space_group": "P4/mbm", "property": "Mössbauer parameters", "of": {"nucleus": "193Ir"}, "method": {"name": "r²SCAN", "program": "dft", "known_error": "These runs use the DFT code's usual PAW data, as the ground state did."}, "notes": ["The hyperfine field rests on the calculated magnetic order, leaves out its orbital and dipolar parts, which can be as large, and isn't given as a value. It has hardly been tested at this nucleus, and may be several times off.", "Spin–orbit coupling is left out, which can move the gradients at and beside Ir. In our tests it moved some heavy elements' by next to nothing, and Bi's in Bi₂Se₃ by over half.", "The gradients are those of the magnetic state, whose order, uneven filling of the orbitals or slight distortion can give a site a gradient or an asymmetry that the structure's symmetry forbids."], "caution": "The crystal's structure or ground state is in some doubt; see the notes after the results.", "values": {"sites": {"Ir": {"isomer_shift_mm_per_s": -0.16, "quadrupole_splitting_mm_per_s": -2.86, "Vzz_1e21_V_per_m2": -18.4, "asymmetry": 0.24, "Vzz_axis": "along c", "contact_hyperfine_field_T": null}}}, "structure": {"cell": {"a": 7.342, "c": 2.857}, "sites": [["Sc", "2a", 0, 0, 0], ["Ir", "4h", 0.1736, 0.6736, 0.5], ["Ga", "4g", 0.375, 0.875, 0]], "relaxed_in": "r²SCAN", "starting_structure": "a calculated one from the Alexandria database"}, "ground_state": {"method": "r²SCAN", "program": "dft", "energy_above_hull_meV_per_atom": 106, "magnetic_order": "ferromagnetic", "kind_of_order_is_decided_in_this_method": false}, "notes_on_the_results": {"notes": ["The parameters are for atoms at rest. Velocities are for the γ ray of 73 keV. The splitting has the sign of eQVzz, for the ground level's tabulated quadrupole moment Q of +751 mb (Stone, IAEA, INDC(NDS)-0833, 2021).", "At Ir the calculation gives a contact hyperfine field of −4.9 T, counted as positive along the crystal's net spin moment.", "By Löwdin's projections in the DFT code, Ir's d orbitals hold 8.15 electrons, and dxy + dx²−y² − (dxz + dyz)/2 − dz² is +0.18, with z along the axis of Vzz. These counts move charge from anions to cations, so they compare only between sites with like neighbours, and to about 0.03 electron. A positive imbalance makes Vzz more positive, but uneven p orbitals, which aren't counted, often outweigh it.", "The isomer shift is against Ir metal, from the density at the nucleus by a straight line that is fitted to the measured shifts of 7 sites. So few sites make the known error itself unsure, and five of them are complex ions, which we calculated in salts of our own choice.", "The remaining notes are on the crystal's structure and ground state.", "The magnetic order is undecided, since the lowest states are too close to rank with confidence. DFT often gives a metal weak moments that the real one lacks, so this one's may not be real."]}, "run_times": {"this_property": ["r²SCAN single point with electric field gradients (10 atoms, 2,592 k-points, spin-polarised): 46 s on 16 vCPUs (Intel Xeon).", "r²SCAN single point with electric field gradients on a coarser k-mesh as a check (10 atoms, 1,152 k-points, spin-polarised): 3.1 min on 4 vCPUs (Intel Xeon).", "r²SCAN single point (10 atoms, 576 k-points, spin-polarised): 1.8 min on 4 vCPUs (Intel Xeon).", "Together these used 32 vCPU-minutes."]}}